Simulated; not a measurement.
{"formula": "Rb2PbHgO4", "space_group": "C2", "property": "orbital make-up of the electronic states", "method": {"name": "r²SCAN, with Löwdin's projections of the states", "program": "our DFT code", "known_error": "In our tests on 61 crystals, our DFT code and VASP agreed within 0.05 eV on a centre and 1 point on a share nine times in ten, but another choice of orbitals often changes a share by 10 to 60% of itself, and typically moves a centre by 0.1 eV, or by 0.3 for an early metal's d and 0.7 for a metal's p."}, "notes": ["Our DFT code projects the states on free atoms' orbitals, made orthogonal by Löwdin's method, and our own script averages over energy, so counts and shares are approximate.", "A shell's centre is the mean energy of the middle 80% of its filled states, over all its element's atoms, and its marks are the means around their 10% and 90% points. Its count includes its share of the bonds, so a formally empty shell has one too.", "What a shell has below the lowest energy that is counted, as in the 2s bands of N, O and F, is left out, so its count can be short.", "Energies are from the valence-band top, and states are counted down to −12 eV, or −17 for Rb 4p, Pb 6s and Hg 5d. A shell may have gaps between its marks, so its centre is a mean and needn't be a level. Weight in a distant band can pull a mark far out, and the centre too.", "The shares of the highest filled and the lowest empty state are means over any states that are degenerate with them. Those within 0.3 eV can differ, since a flatter band nearby can outweigh that state.", "The rest of the states lies in shells that aren't named, such as most elements' outer s, or in no orbital, as between the atoms. Most metals' empty p shells aren't projected on, so their neighbours' counts and shares take in part of that weight.", "These states are calculated without spin–orbit coupling, which would split Hg 5d, Pb 6p and Rb 4p.", "The remaining notes are on the crystal's structure and ground state.", "The gap in r²SCAN is typically 20 to 30% too narrow, by our tests."], "structure": {"cell": {"a": 8.368, "b": 7.95, "c": 6.21, "beta": 130.17}, "sites": [["Rb", "2a", 0, 0, 0], ["Rb", "2b", 0, 0.2308, 0.5], ["Pb", "2a", 0, 0.5201, 0], ["Hg", "2b", 0, 0.717, 0.5], ["O", "4c", 0.1576, 0.6938, 0.9242], ["O", "4c", 0.2275, 0.4342, 0.3958]], "relaxed_in": "r²SCAN", "starting_structure": "a calculated one from the Alexandria database"}, "values": {"filled_shells": {"Rb 4p": {"electrons_per_atom": 6.0, "centre_eV": -9.5, "lower_mark_eV": -9.8, "upper_mark_eV": -9.2}, "Pb 6s": {"electrons_per_atom": 1.0, "centre_eV": -6.6, "lower_mark_eV": -7.9, "upper_mark_eV": -5.0}, "Pb 6p": {"electrons_per_atom": 1.0, "centre_eV": -2.57, "lower_mark_eV": -5.3, "upper_mark_eV": -1.6}, "Hg 5d": {"electrons_per_atom": 9.7, "centre_eV": -5.32, "lower_mark_eV": -6.0, "upper_mark_eV": -3.4}, "O 2p": {"electrons_per_atom": 5.0, "centre_eV": -1.56, "lower_mark_eV": -4.6, "upper_mark_eV": -0.5}}, "shares_within_0.3_eV_of_the_valence_band_top_percent": {"O 2p": 83, "Hg 5d": 10, "Pb 6p": 1, "the rest": 6}, "shares_within_0.3_eV_of_the_conduction_band_bottom_percent": {"O 2p": 46, "Pb 6s": 12, "Hg 5d": 5, "the rest": 36}, "shares_of_the_highest_filled_state_percent": {"O 2p": 80, "Hg 5d": 13, "Pb 6p": 1, "the rest": 5}, "shares_of_the_lowest_empty_state_percent": {"O 2p": 45, "Pb 6s": 10, "Hg 5d": 6, "the rest": 39}}, "ground_state": {"method": "r²SCAN", "program": "our DFT code", "energy_above_hull_meV_per_atom": 35, "magnetic_order": "none"}, "notes_on_the_results": {"notes": ["The highest energy at which Rb 4p holds most of the states is −9.15 eV, and the next band begins 1.70 eV above that."]}, "run_times": {"this_property": ["Our DFT code, r²SCAN single point with density of states (8 atoms, 6×6×6 k-mesh, 12×12×12 k-mesh for the density of states): 37 s on 16 vCPUs (Intel Xeon)."]}}